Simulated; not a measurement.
{"formula": "BaAuScS3", "space_group": "P2_1/m", "property": "orbital make-up of the electronic states", "method": {"name": "r²SCAN, with Löwdin's projections of the states", "program": "our DFT code", "known_error": "In our tests on 61 crystals, our DFT code and VASP agreed within 0.05 eV on a centre and 1 point on a share nine times in ten, but another choice of orbitals often changes a share by 10 to 60% of itself, and typically moves a centre by 0.1 eV, or by 0.3 for an early metal's d and 0.7 for a metal's p."}, "notes": ["Our DFT code projects the states on free atoms' orbitals, made orthogonal by Löwdin's method, and our own script averages over energy, so counts and shares are approximate.", "A shell's centre is the mean energy of the middle 80% of its filled states, over all its element's atoms, and its marks are the means around their 10% and 90% points. Its count includes its share of the bonds, so a formally empty shell has one too.", "Energies are from the valence-band top, and states are counted down to −12 eV, or −17 for Ba 5p, Sc 3d and S 3p. A shell may have gaps between its marks, so its centre is a mean and needn't be a level. Weight in a distant band can pull a mark far out, and the centre too.", "The shares of the highest filled and the lowest empty state are means over any states that are degenerate with them. Those within 0.3 eV can differ, since a flatter band nearby can outweigh that state.", "The rest of the states lies in shells that aren't named, such as most elements' outer s, or in no orbital, as between the atoms. At the lowest empty state it is so large that the named shells are a poor description. Most metals' empty p shells aren't projected on, so their neighbours' counts and shares take in part of that weight.", "The empty d shell of Ba is projected on for the shares, and not for the counts.", "The d shells of Ba and Sc are wide enough to take in part of the neighbours' states, so their weight in the filled states can be too high.", "These states are calculated without spin–orbit coupling, which would split Au 5d and Ba 5p, and could mix or swap the make-up of the band edges.", "The remaining notes are on the crystal's structure and ground state.", "The ground state's two gaps alone don't show whether spin–orbit coupling has inverted the bands."], "caution": "The crystal's structure or ground state is in some doubt; see the notes after the results.", "values": {"filled_shells": {"Ba 5p": {"electrons_per_atom": 6.0, "centre_eV": -13.27, "lower_mark_eV": -14.1, "upper_mark_eV": -12.4}, "Au 5d": {"electrons_per_atom": 9.6, "centre_eV": -4.24, "lower_mark_eV": -5.7, "upper_mark_eV": -1.7}, "Sc 3d": {"electrons_per_atom": 1.6, "centre_eV": null, "lower_mark_eV": null, "upper_mark_eV": -1.8}, "S 3p": {"electrons_per_atom": 5.0, "centre_eV": -3.18, "lower_mark_eV": -5.4, "upper_mark_eV": -1.4}}, "shares_within_0.3_eV_of_the_valence_band_top_percent": {"S 3p": 59, "Au 5d": 34, "Ba 5d": 3, "Sc 3d": 3, "the rest": 2}, "shares_within_0.3_eV_of_the_conduction_band_bottom_percent": {"S 3p": 25, "Ba 5d": 23, "Sc 3d": 21, "Au 5d": 1, "the rest": 30}, "shares_of_the_highest_filled_state_percent": {"S 3p": 64, "Au 5d": 32, "Ba 5d": 2, "Sc 3d": 1, "the rest": 1}, "shares_of_the_lowest_empty_state_percent": {"S 3p": 28, "Ba 5d": 21, "Sc 3d": 9, "Au 5d": 2, "the rest": 40}}, "structure": {"cell": {"a": 8.078, "b": 3.964, "c": 9.141, "beta": 107.84}, "sites": [["Ba", "2e", 0.2206, 0.25, 0.2515], ["Au", "2e", 0.1189, 0.25, 0.5879], ["Sc", "2e", 0.6764, 0.25, 0.1566], ["S", "2e", 0.1093, 0.25, 0.8617], ["S", "2e", 0.5473, 0.25, 0.863], ["S", "2e", 0.7112, 0.25, 0.4526]], "relaxed_in": "r²SCAN", "starting_structure": "a calculated one from the Open Quantum Materials Database"}, "ground_state": {"method": "r²SCAN", "program": "our DFT code", "energy_above_hull_meV_per_atom": 102, "magnetic_order": "none"}, "notes_on_the_results": {"notes": ["Part of Sc 3d lies far down, among the s bands, which pull its lower mark down to −9.9 eV, and can pull its centre too, which comes out at −3.51 eV, so neither is given as a value.", "The highest energy at which Ba 5p holds most of the states is −12.85 eV, with no empty range between that and the next filled states.", "The remaining notes are on the crystal's structure and ground state.", "In r²SCAN, a gap as narrow as this crystal's is often half the real one, or less."]}, "run_times": {"this_property": ["Our DFT code, r²SCAN single point with density of states, 2 runs (12 atoms, 128 k-points, 784-point k-mesh for the density of states): 30 s each on 16 vCPUs (AMD EPYC).", "Of these, the runs added for the analysis of the shells (methods run: r²SCAN) used 8.0 vCPU-minutes.", "Of these, the runs added for the analysis of the band edges (methods run: r²SCAN) used 8.0 vCPU-minutes.", "A calculation may also rest on runs that weren't added for it."]}}